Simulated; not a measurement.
{"formula": "K4GeSe4", "space_group": "P-43n", "property": "point defect", "of": {"defect": "As on Se's site", "site": ["Se", "24i", 0.0984, 0.3472, 0.614]}, "method": {"name": "HSE06 supercell at one k-point, with the atoms held where r²SCAN+rVV10 left them after a search in PBEsol, and corrected for its size", "program": "VASP 6.6.1, with our DFT code for the band gap and the permittivities, and pydefect 0.10.1 for the correction"}, "notes": ["Only the nearest neighbours are listed, so longer bonds may be left out.", "The remaining notes are on the crystal's structure and ground state.", "The gap in r²SCAN+rVV10 is typically 20 to 30% too narrow, by our tests."], "caution": "Some of these results are doubtful; see the notes after them.", "values": {"host_band_gap_eV": 3.23, "stable_charges": [2, 1, 0, -1], "transition_levels": [{"charges": "+2/+1", "above_valence_band_eV": 0.03, "below_conduction_band_eV": 3.2}, {"charges": "+1/0", "above_valence_band_eV": 1.16, "below_conduction_band_eV": 2.08}, {"charges": "0/-1", "above_valence_band_eV": 2.03, "below_conduction_band_eV": 1.2}]}, "structure": {"cell": {"a": 13.19}, "sites": [["K", "8e", 0.1498, 0.1498, 0.1498], ["K", "24i", 0.089, 0.3507, 0.8677], ["Ge", "2a", 0, 0, 0], ["Ge", "6c", 0.25, 0.5, 0], ["Se", "8e", 0.3969, 0.3969, 0.3969], ["Se", "24i", 0.0984, 0.3472, 0.614]], "relaxed_in": "r²SCAN+rVV10", "starting_structure": "a calculated one from the Materials Project"}, "ground_state": {"method": "r²SCAN+rVV10", "program": "our DFT code", "energy_above_hull_meV_per_atom": 0, "magnetic_order": "none"}, "notes_on_the_results": {"notes": ["Charges from +3 to −1 were calculated, in a supercell of 72 atoms whose images lie 13.2 Å apart. There, at one mean-value k-point, away from Γ, VASP relaxed 20 defect structures with PBEsol, and then, with r²SCAN+rVV10, the best at each charge that the defect held. A relaxation stops, often at its first step in the second functional, once it is predicted to gain under 4 meV more in the first or 8 meV in the second, and that gain is counted. One that runs out of steps may have up to 50 meV left. The size correction (after Kumagai and Oba) uses a static permittivity of 6.6. Of two sites it is on the one that is lowest at a charge of −1, by 0.05 eV in PBEsol. Its other charges were started only there, and on another site its levels may differ.", "VASP then ran HSE06 on five of the defect's structures and on the perfect cell, with the atoms held. Those are the states that were stable in r²SCAN or might become so, and the hybrid hasn't tested any other charge. The valence-band top is the perfect cell's highest level, moved by r²SCAN's step from its k-point to the true top, and the gap of 3.2 eV is HSE06's by our DFT code.", "As the Fermi level rises through the gap, the defect's charge goes from +2 to +1, then 0, then −1. (+2/+1) lies 0.03 eV above the valence-band top and 3.20 eV below the conduction-band bottom. (+1/0) lies 1.16 eV above the valence-band top and 2.08 eV below the conduction-band bottom. (0/−1) lies 2.03 eV above the valence-band top and 1.20 eV below the conduction-band bottom.", "Counting from the valence-band top, the study from r²SCAN+rVV10's energies, in the same gap, has (+2/+1) at 0.04 eV; (+1/0) at 0.94 eV; (0/−1) at 1.95 eV.", "At a charge of −1, it has 1 Ge at 2.33 Å and 4 K at 3.21 to 3.38 Å, where Se had 1 Ge at 2.36 Å and 4 K at 3.27 to 3.38 Å. At a charge of 0, with one unpaired electron and 72% of the atoms' spin on one As, it has 1 Ge at 2.37 Å and 4 K at 3.34 to 3.54 Å, where Se had 1 Ge at 2.36 Å and 4 K at 3.27 to 3.38 Å. At a charge of +1, it has 1 Ge at 2.34 Å, 1 Se at 2.55 Å and 3 K at 3.27 to 3.36 Å, where Se had 1 Ge at 2.36 Å and 6 K at 3.27 to 3.47 Å (of which 3 K are now 3.62 to 4.26 Å away), and lies 0.9 Å off the site. At a charge of +2, with one unpaired electron and 52% of the atoms' spin on one As, it has 1 Se at 2.42 Å, 1 Ge at 2.43 Å and 1 K at 3.30 Å, where Se had 1 Ge at 2.36 Å and 4 K at 3.27 to 3.38 Å (of which 3 K are now 4.10 to 4.91 Å away), and lies 1.6 Å off the site.", "That near the valence-band top, and at so high a charge, (+2/+1) may not lie in the gap at all, given the error of the correction for the cell's size.", "In the study in r²SCAN, the last hole at a charge of +2 is bound hardly more deeply, if at all, than one that traps itself in the perfect crystal, which gains 0.50 eV with its self-interaction avoided. So it may belong or pass to the host, and that charge may not be stable. HSE06 often makes so wide a gap too narrow, by a few tenths of an eV or, in the widest, by over 2 eV, so levels may lie further from one edge or both than is given, and one just inside the true gap may be missed."], "on_the_method": {"known_error": "Only two deep acceptors' levels were checked, which were 0.06 and 0.13 eV deeper than measured."}}, "run_times": {"this_property": ["Our DFT code, r²SCAN single point (72 atoms, 4 k-points): 59 s on 4 vCPUs (Intel Xeon).", "Our DFT code, r²SCAN single point (72 atoms, 3×3×3 k-mesh): 55 s on 16 vCPUs (Intel Xeon).", "Our DFT code, r²SCAN single point with band energies, 4 runs (72 atoms): from 40 s (4 k-points, bands at 7 k-points) to 63 s (4 k-points, bands at 6 k-points) on 16 vCPUs (Intel Xeon), summing to 3.5 min.", "Our DFT code, HSE06 single point with band energies (72 atoms, 4 k-points, bands at 1 k-point): 46 min on 32 vCPUs (Intel Xeon).", "Our DFT code, r²SCAN DFPT Γ-point phonons, permittivity and Born charges with their ground state (72 atoms, 2×2×2 k-mesh, 4×4×4 k-mesh for the field's response in a reduced basis): 2.3 h on 32 vCPUs (Intel Xeon).", "pydefect, finite-size charge corrections, 25 runs: 2 to 4 s each on 4 vCPUs, summing to 76 s.", "Its runs, timed or not, include those on the perfect crystal, and the semilocal search for the defect's structures."]}}